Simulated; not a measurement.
{"formula": "Sr2NiIrO6", "space_group": "P1", "property": "phonon spectrum", "method": {"name": "harmonic phonons by finite displacements in r²SCAN+U", "program": "Our DFT code for the forces and phonopy 4.13 for the interpolation, with our own scripts for the force constants and sums", "known_error": "In our tests of r²SCAN, 11 of 136 crystals with a measured structure had an imaginary mode, and in 7 crystals whose lowest mode was at 20i to 73i cm⁻¹, VASP's lay within 9 cm⁻¹ of it."}, "notes": ["The force constants are from frozen waves at 8 distinct wavevectors, on a superlattice that is at least 11 Å across.", "The LO–TO splitting is from Born charges and ε∞ found by perturbation theory in our DFT code with PBEsol+U, on the crystal as relaxed in PBEsol+U, with a U of 2.5 eV on Ir and 6.2 eV on Ni, so the longitudinal modes and the highest frequency are less sure than the rest.", "The zone's boundary is listed only where a wave doubles the cell.", "The dispersion's lines are in the reciprocal axes of the conventional cell, and run from Γ up to the wave that doubles the primitive cell. A point with * is interpolated, which is least sure for the lowest branches, and can make a real mode imaginary. At ζ = 0 the longitudinal modes have their shift for that direction.", "A negative frequency is an imaginary one.", "Wavevectors q are in the reciprocal axes of the conventional cell.", "The values leave out spin–orbit coupling.", "The remaining notes are on the crystal's structure and ground state.", "The crystal's structure is within 0.1 Å of space group C2/m.", "With spin–orbit coupling a gap in r²SCAN+U is usually too narrow, so it needn't be nearer the real one than the gap without.", "The magnetic orders were compared without spin–orbit coupling, which is strong on Ir, and can change which is lowest.", "r²SCAN+U can choose the wrong magnetic order, or give one to a crystal that really has none."], "caution": "Some of these results are doubtful; see the notes after them.", "values": {"has_imaginary_modes": true, "most_imaginary_frequency_cm-1": -48, "most_imaginary_at": "q = (0, 1/2, 1/2)", "highest_frequency_cm-1": 761, "optical_frequencies_at_gamma_cm-1": [68, 73, 132, 135, 139, 143, 147, 156, 197, 224, 232, 241, 256, 287, 313, 319, 337, 362, 379, 389, 408, 587, 590, 612, 621, 629, 758], "frequencies_at_zone_boundary_cm-1": {"q = (0, 1/2, 1/2)": [-48, 79, 100, 112, 114, 125, 138, 149, 152, 155, 197, 216, 219, 240, 266, 280, 312, 315, 328, 348, 361, 395, 416, 425, 591, 611, 626, 634, 698, 734], "q = (0, 0, 1/2)": [67, 81, 84, 108, 114, 121, 143, 148, 153, 169, 172, 208, 223, 229, 242, 260, 282, 338, 340, 349, 358, 369, 429, 436, 574, 585, 618, 629, 739, 750], "q = (0, 1/2, 0)": [70, 80, 98, 101, 107, 123, 131, 137, 162, 172, 179, 210, 222, 230, 237, 261, 307, 318, 326, 356, 362, 379, 423, 433, 577, 582, 622, 625, 740, 750], "q = (1/2, 0, 0)": [70, 80, 91, 109, 111, 128, 146, 159, 164, 169, 178, 212, 226, 232, 251, 277, 280, 308, 343, 360, 378, 387, 408, 409, 580, 582, 622, 630, 735, 749], "q = (1/2, 1/2, 1/2)": [71, 81, 90, 107, 111, 129, 149, 158, 165, 169, 183, 212, 224, 232, 249, 277, 280, 302, 348, 363, 377, 386, 397, 412, 578, 581, 623, 630, 725, 748], "q = (1/2, 1/2, 0)": [79, 91, 96, 102, 104, 117, 132, 137, 146, 174, 212, 227, 230, 234, 247, 280, 302, 326, 337, 340, 361, 369, 420, 429, 593, 617, 620, 632, 699, 730], "q = (1/2, 0, 1/2)": [81, 90, 96, 101, 104, 118, 133, 136, 146, 175, 212, 227, 228, 237, 247, 275, 304, 325, 335, 345, 360, 368, 421, 430, 595, 617, 622, 630, 698, 730]}, "dispersion_cm-1": {"(ζ, 0, 0)": {"ζ = 0": [0, 0, 0, 69, 74, 134, 139, 141, 147, 152, 156, 197, 229, 238, 251, 256, 287, 313, 328, 362, 377, 381, 389, 409, 588, 590, 617, 629, 695, 758], "ζ = 1/4*": [48, 54, 85, 107, 118, 125, 135, 139, 144, 149, 164, 213, 228, 237, 246, 272, 288, 307, 331, 364, 376, 391, 398, 405, 584, 587, 620, 629, 711, 758], "ζ = 1/2": [70, 80, 91, 109, 111, 128, 146, 159, 164, 169, 178, 212, 226, 232, 251, 277, 280, 308, 343, 360, 378, 387, 408, 409, 580, 582, 622, 630, 735, 749]}, "(0, ζ, 0)": {"ζ = 0": [0, 0, 0, 69, 73, 132, 137, 141, 144, 147, 163, 197, 224, 240, 254, 256, 287, 318, 319, 343, 378, 389, 407, 415, 588, 590, 612, 623, 707, 758], "ζ = 1/4*": [48, 51, 100, 102, 106, 122, 128, 131, 139, 150, 157, 215, 227, 241, 248, 253, 296, 317, 324, 344, 371, 390, 414, 424, 581, 587, 618, 622, 720, 759], "ζ = 1/2": [70, 80, 98, 101, 107, 123, 131, 137, 162, 172, 179, 210, 222, 230, 237, 261, 307, 318, 326, 356, 362, 379, 423, 433, 577, 582, 622, 625, 740, 750]}, "(0, 0, ζ)": {"ζ = 0": [0, 0, 0, 68, 73, 132, 137, 140, 143, 147, 162, 197, 224, 233, 256, 257, 287, 315, 319, 346, 377, 389, 407, 416, 587, 590, 612, 625, 702, 758], "ζ = 1/4*": [43, 54, 93, 102, 117, 126, 130, 136, 140, 141, 149, 211, 221, 236, 253, 257, 288, 321, 328, 342, 372, 383, 418, 427, 582, 587, 614, 628, 716, 760], "ζ = 1/2": [67, 81, 84, 108, 114, 121, 143, 148, 153, 169, 172, 208, 223, 229, 242, 260, 282, 338, 340, 349, 358, 369, 429, 436, 574, 585, 618, 629, 739, 750]}}, "density_of_states": {"bin_width_cm-1": 40, "percent_of_modes": [0, 4, 14, 13, 6, 10, 6, 6, 8, 7, 6, 0, 0, 0, 5, 8, 0, 2, 5, 0], "percent_imaginary": 0.1}, "mean_frequency_cm-1": null, "zero_point_energy_meV_per_atom": null, "vibrational_entropy_J_per_K_mol_atoms": null, "isochoric_heat_capacity_J_per_K_mol_atoms": null}, "structure": {"cell": {"a": 5.537, "b": 5.543, "c": 5.561, "alpha": 60.83, "beta": 60.2, "gamma": 60.16}, "sites": [["Sr", "1a", 0, 0, 0], ["Sr", "1a", 0.5004, 0.4941, 0.5048], ["Ni", "1a", 0.2497, 0.2453, 0.2543], ["Ir", "1a", 0.7504, 0.746, 0.7533], ["O", "1a", 0.0224, 0.4798, 0.9661], ["O", "1a", 0.471, 0.0178, 0.547], ["O", "1a", 0.5072, 0.9354, 0.05], ["O", "1a", 0.5417, 0.4705, 0.9613], ["O", "1a", 0.9647, 0.0182, 0.5382], ["O", "1a", 0.9933, 0.5645, 0.4502]], "relaxed_in": "r²SCAN+U (U = 2.4 eV on Ni)", "starting_structure": "a calculated one from the Materials Project"}, "ground_state": {"method": "r²SCAN+U", "program": "our DFT code", "energy_above_hull_meV_per_atom": 0, "magnetic_order": "antiferromagnetic"}, "notes_on_the_results": {"notes": ["There are imaginary modes at 1 of the 8 wavevectors that were calculated. The lowest calculated mode is 48i cm⁻¹ at q = (0, 1/2, 1/2). It has 58% of its kinetic energy on O and 42% on Sr. O moves furthest. So the crystal would distort at 0 K, unless zero-point motion prevents it. Heat can make such a structure stable, which harmonic phonons can't show.", "The optical frequencies at Γ are without the shift of the longitudinal modes, which takes none above the highest.", "The sums over the modes don't count as values, since they need every mode to be real. With every imaginary mode, which is 0.1% of all, taken as a real one of the same size, the sums over the zone give a mean frequency of 311 cm⁻¹, a zero-point energy of 57.8 meV per atom, and at 298 K an entropy of 23.1 and a heat capacity of 20.1 J/(K·mol of atoms). The lowest gap in the spectrum runs from 439 to 573 cm⁻¹.", "The forces are those of its calculated antiferromagnetic order at 0 K.", "The remaining notes are on the crystal's structure and ground state.", "The crystal's relaxation began in space group I4/m with 10 atoms in the primitive cell, and didn't keep that symmetry.", "The crystal has moments on Ir, which has no U, and in our tests on such compounds the gap in r²SCAN+U was typically a third of HSE06's."]}, "run_times": {"this_property": ["Our DFT code, r²SCAN+U single point, 280 runs (spin-polarised): from 73 s (20 atoms, 256 k-points) to 8.4 min (40 atoms, 128 k-points) on 16 vCPUs, summing to 16 h.", "Our DFT code, PBEsol+U single point (20 atoms, 32 k-points, spin-polarised): 61 s on 4 vCPUs (AMD EPYC).", "Our DFT code, PBEsol+U single point, 2 runs (20 atoms, spin-polarised): 34 s (192 k-points) and 36 s (168 k-points) on 16 vCPUs (AMD EPYC).", "Our DFT code, PBEsol+U relaxation (20 atoms, 90 k-points, spin-polarised, 5 steps): 42 s on 16 vCPUs (AMD EPYC).", "Our DFT code, PBEsol+U single point with band energies, 2 runs (20 atoms, 168 k-points, spin-polarised): 55 s (bands at 67 k-points) and 69 s (bands at 284 k-points) on 16 vCPUs (AMD EPYC).", "Our DFT code, PBEsol+U DFPT permittivity and Born charges with their ground state (20 atoms, 168 k-points, 384-point k-mesh for the field's response in a reduced basis, spin-polarised): 12 min on 32 vCPUs (AMD EPYC).", "phonopy, phonon spectrum and thermal properties from given force constants (10 atoms): 5 s on 4 vCPUs (AMD EPYC).", "phonopy, phonon density of states from given force constants (10 atoms): 4 s on 4 vCPUs (AMD EPYC).", "phonopy, phonon dispersion from given force constants (10 atoms): 2 s on 4 vCPUs (AMD EPYC).", "Together these used 264 vCPU-hours."]}}